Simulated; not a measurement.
{"material": "amorphous La₄₆Nb₄₀Al₁₄ oxide", "family": "amorphous high-κ oxides", "design": {"base": "La", "second": "Nb", "second_percent": 40, "third": "Al", "third_percent": 14, "fourth": null, "fourth_percent": 0, "nitrogen": 0}, "nominal_atomic_percent": {"Al": 4.83, "La": 15.86, "Nb": 13.79, "O": 65.52}, "method": "One cell of this glass, which learned potentials quenched from the melt and DFT then relaxed. One cell's values scatter about the glass's. Springs kept the hot anions from pairing. So fast a quench leaves more disorder than a real glass has, and the composition may really crystallise or unmix. VASP then calculated the cells in r²SCAN+rVV10 at one k-point, without spin. A cell counts as relaxed if no force is over 0.15 eV/Å. A learned potential proposes how the ions follow a strain or a field, and directions in which it slides are pinned. That can leave one cell's modulus a fifth too high. The moduli are Voigt's averages, an upper bound. Neighbours are counted within 1.32 times the cation's usual distance to its three nearest anions, and their means are over the cations. The mean bond length averages each kind of bond's median. The formation energy is from the elements' crystals and molecules, whose runs had their own cutoff and k-meshes, with no correction. The electrons' responses are plain r²SCAN's. The spectrum is of independent electrons on a finer mesh, with the empty bands raised by HSE06's shift. Tauc's line is fitted where α is 30,000 to 200,000 per cm, and no gap is given where it ends well below the cells' lowest transitions. The index is at 633 nm, from ε∞ in a finite field, with that spectrum's dispersion.", "check_against_measurements": {"summary": "Against measurements on dense films and bulk glasses of oxides and oxynitrides, this method's mean error, and its root-mean-square error in a change, were: density 1% low and 5% (45 cases); Young's modulus 18% low and 21% (29 cases); index 1% high and 3% (34 cases); dielectric constant κ 3% low and 37% (76 cases); Tauc gap 13% low and 23% (31 cases, and 1 with no value). Over amorphous materials of all sorts, they were 1% high and 2% for 50 bond lengths, and 1% high and 13% for 53 coordination numbers. No formation energy or thermal conductivity was compared.", "properties": {"density": {"bar": "met", "least_change_taken_as_resolved": "12%"}, "Young's modulus": {"bar": "missed, with an error in a change of 21% (23% among films), against a bar of 11% and 64% for predicting no change", "least_change_taken_as_resolved": "26%"}, "refractive index": {"bar": "missed, with an error in a change of 4.1% among films, against a bar of 3.5% and 19% for predicting no change", "least_change_taken_as_resolved": "7%"}, "dielectric constant κ": {"bar": "missed, with an error in a change of 37% (45% among films), against a bar of 15% and 90% for predicting no change", "least_change_taken_as_resolved": "57%"}, "Tauc gap": {"bar": "missed, with an error in a change of 23%, against a bar of 9% and 39% for predicting no change", "least_change_taken_as_resolved": "26%"}, "mean bond length": {"bar": "missed, with an error in a change of 2.7% among films, against a bar of 2% and 22% for predicting no change", "least_change_taken_as_resolved": "4%"}, "mean coordination number": {"bar": "missed, with an error in a change of 13% (15% among films), against a bar of 10% and 69% for predicting no change", "least_change_taken_as_resolved": "17%"}}}, "known_limit": "In the comparison with measurements, five of nine films with much La or Zr had a calculated κ of 1.6 to 1.8 times the measured one, though two of LaLuO₃ had a third too little. So a rise in κ that comes from adding either may not be real.", "atoms_in_the_cell": {"Al": 5, "La": 16, "Nb": 13, "O": 64}, "density_g_per_cm3": 5.191, "youngs_modulus_gpa": 78.42, "mean_coordination": 6.206, "mean_bond_length_angstrom": 2.265, "formation_energy_ev_per_atom": -3.343, "static_dielectric_constant": 18.187, "refractive_index": 2.014, "tauc_gap_ev": 4.747, "bulk_modulus_gpa": 73.24, "shear_modulus_gpa": 29.67, "electronic_dielectric_constant": 3.913, "hse06_gap_between_levels_at_gamma_ev": 4.293, "failures": [], "structure_from_the_learned_potential": {"cubic_cell_side_angstrom": 11.362, "positions_angstrom": {"Al": [[7.204, 3.289, 8.086], [10.607, 5.558, 5.502], [9.173, 1.557, 0.164], [10.394, 2.505, 9.02], [6.32, 8.764, 2.691]], "La": [[0.49, 2.163, 6.106], [8.239, 0.306, 7.849], [5.071, 9.93, 6.145], [1.679, 6.916, 0.446], [9.269, 0.004, 3.815], [9.38, 7.371, 2.633], [9.783, 7.999, 10.077], [6.071, 2.574, 2.099], [4.412, 4.831, 8.913], [5.39, 5.457, 4.223], [0.345, 10.289, 1.264], [1.693, 2.767, 11.151], [4.279, 1.127, 8.756], [8.546, 4.603, 10.89], [3.969, 10.503, 1.247], [2.009, 7.588, 6.777]], "Nb": [[3.211, 8.081, 3.715], [8.024, 6.096, 6.841], [2.902, 2.063, 2.71], [10.909, 4.045, 2.969], [6.236, 6.586, 0.825], [8.134, 2.775, 4.93], [0.438, 10.907, 9.08], [9.602, 8.774, 6.558], [3.913, 2.571, 5.729], [3.242, 8.94, 9.614], [0.568, 5.497, 8.849], [7.722, 10.622, 0.491], [0.98, 9.853, 4.505]], "O": [[10.674, 5.871, 3.721], [4.437, 3.261, 3.878], [5.562, 8.405, 1.096], [2.667, 2.267, 7.133], [1.961, 0.829, 1.527], [4.644, 4.162, 6.434], [6.914, 7.18, 3.047], [4.898, 9.326, 3.562], [10.712, 9.429, 3.355], [0.727, 7.344, 9.49], [3.664, 3.033, 1.325], [1.677, 9.661, 8.418], [3.432, 6.874, 2.377], [8.568, 7.637, 7.852], [7.263, 4.071, 3.888], [7.231, 5.035, 8.197], [8.456, 9.979, 5.8], [6.189, 10.909, 7.817], [3.973, 7.285, 5.217], [4.274, 10.362, 10.166], [9.427, 0.219, 1.338], [7.804, 9.151, 10.843], [5.775, 5.086, 1.793], [9.047, 4.666, 5.994], [10.111, 4.786, 1.461], [5.845, 2.745, 8.961], [2.667, 9.795, 5.423], [9.409, 1.444, 5.778], [9.761, 2.66, 3.472], [8.002, 2.706, 0.724], [7.353, 1.412, 3.904], [3.594, 7.267, 10.321], [11.339, 6.231, 6.976], [10.534, 2.346, 10.767], [8.132, 6.676, 0.629], [8.701, 2.746, 8.789], [6.114, 0.113, 0.793], [2.141, 9.263, 11.342], [1.278, 4.994, 10.597], [1.681, 0.647, 9.826], [0.051, 9.144, 6.084], [8.343, 0.433, 10.418], [4.751, 0.978, 6.133], [1.148, 3.387, 2.278], [10.022, 5.672, 9.523], [10.871, 10.264, 10.508], [3.98, 8.639, 7.872], [6.594, 6.621, 5.951], [3.408, 3.03, 9.779], [0.172, 3.593, 8.337], [9.956, 9.754, 8.183], [2.329, 5.622, 8.055], [4.31, 0.842, 2.804], [7.132, 2.596, 6.501], [10.806, 0.965, 8.196], [0.343, 0.218, 4.505], [1.478, 7.706, 4.391], [2.124, 9.634, 2.833], [2.306, 2.156, 4.574], [0.168, 4.084, 5.017], [6.08, 5.746, 10.571], [7.761, 9.759, 2.392], [9.372, 7.165, 5.481], [10.919, 7.993, 0.868]]}}, "structure_relaxed_by_dft": {"cubic_cell_side_angstrom": 11.365, "positions_angstrom": {"Al": [[7.206, 3.291, 8.094], [10.603, 5.582, 5.494], [9.182, 1.56, 0.175], [10.402, 2.512, 9.031], [6.326, 8.772, 2.689]], "La": [[0.478, 2.172, 6.111], [8.239, 0.314, 7.863], [5.081, 9.919, 6.132], [1.684, 6.918, 0.439], [9.281, 0.01, 3.815], [9.389, 7.366, 2.601], [9.789, 8.002, 10.073], [6.077, 2.561, 2.106], [4.399, 4.827, 8.929], [5.377, 5.456, 4.21], [0.363, 10.3, 1.239], [1.691, 2.76, 11.156], [4.292, 1.117, 8.746], [8.554, 4.597, 10.922], [3.981, 10.493, 1.265], [2.002, 7.616, 6.794]], "Nb": [[3.209, 8.071, 3.734], [8.028, 6.091, 6.854], [2.899, 2.068, 2.714], [10.918, 4.061, 2.979], [6.223, 6.593, 0.825], [8.141, 2.777, 4.935], [0.41, 10.892, 9.087], [9.595, 8.776, 6.554], [3.912, 2.559, 5.729], [3.257, 8.947, 9.623], [0.569, 5.501, 8.84], [7.726, 10.631, 0.498], [0.978, 9.854, 4.496]], "O": [[10.691, 5.898, 3.715], [4.433, 3.256, 3.887], [5.565, 8.44, 1.092], [2.661, 2.215, 7.132], [1.96, 0.828, 1.536], [4.628, 4.147, 6.448], [6.898, 7.174, 3.019], [4.904, 9.33, 3.564], [10.734, 9.44, 3.336], [0.73, 7.356, 9.481], [3.666, 3.038, 1.333], [1.685, 9.67, 8.427], [3.448, 6.869, 2.384], [8.576, 7.646, 7.854], [7.263, 4.071, 3.899], [7.209, 5.035, 8.197], [8.434, 9.982, 5.8], [6.192, 10.914, 7.817], [3.988, 7.28, 5.231], [4.286, 10.374, 10.178], [9.438, 0.231, 1.351], [7.819, 9.166, 10.842], [5.8, 5.067, 1.785], [9.051, 4.669, 5.989], [10.099, 4.818, 1.474], [5.866, 2.713, 8.973], [2.67, 9.789, 5.418], [9.419, 1.449, 5.78], [9.765, 2.668, 3.476], [7.997, 2.7, 0.73], [7.362, 1.404, 3.912], [3.597, 7.255, 10.31], [11.336, 6.236, 6.979], [10.533, 2.375, 10.782], [8.12, 6.684, 0.601], [8.709, 2.758, 8.797], [6.119, 0.138, 0.796], [2.154, 9.257, 11.341], [1.313, 4.999, 10.581], [1.622, 0.618, 9.907], [0.042, 9.139, 6.067], [8.361, 0.442, 10.428], [4.755, 0.959, 6.117], [1.146, 3.397, 2.267], [10.036, 5.662, 9.528], [10.831, 10.245, 10.512], [3.988, 8.67, 7.873], [6.612, 6.618, 5.938], [3.407, 3.008, 9.781], [0.182, 3.596, 8.339], [9.979, 9.771, 8.167], [2.336, 5.639, 8.037], [4.305, 0.841, 2.819], [7.141, 2.598, 6.508], [10.813, 0.977, 8.208], [0.353, 0.22, 4.528], [1.474, 7.694, 4.4], [2.133, 9.624, 2.824], [2.293, 2.2, 4.572], [0.155, 4.1, 5.014], [6.046, 5.753, 10.573], [7.773, 9.765, 2.396], [9.384, 7.166, 5.48], [10.938, 7.981, 0.862]]}}, "run_times": ["melt and quench on the learned potential PET-MAD-S 1.6 (with VASP's single points, to correct its pressure), 6 runs (98 to 99 atoms): 4,932 to 5,640 s each on 4 vCPUs (Intel Xeon).", "r²SCAN+rVV10 relaxation in VASP, 6 runs (98 to 99 atoms): 513 to 909 s each on 16 vCPUs (AMD EPYC, Intel Xeon).", "r²SCAN response to a field in VASP, 4 runs (98 to 99 atoms): 1,427 to 2,957 s each on 16 vCPUs (AMD EPYC, Intel Xeon).", "r²SCAN+rVV10 force constants in VASP, 4 runs (98 to 99 atoms): 659 to 1,120 s each on 16 vCPUs (AMD EPYC, Intel Xeon).", "r²SCAN+rVV10 elastic constants in VASP, 6 runs (98 to 99 atoms): 807 to 1,818 s each on 16 vCPUs (AMD EPYC, Intel Xeon).", "HSE06 levels in VASP, 4 runs (98 to 99 atoms): 313 to 616 s each on 16 vCPUs (AMD EPYC).", "r²SCAN optical spectrum in VASP, 4 runs (98 to 99 atoms): 847 to 1,401 s each on 16 vCPUs (AMD EPYC, Intel Xeon)."]}